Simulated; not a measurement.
{"formula": "C14H28N2O8", "space_group": "P-1", "property": "band gap", "method": {"name": "HSE06, without phonons or spin–orbit coupling, but for the values that name the coupling", "program": "dft", "known_error": "In our tests on crystals of molecules or rare-gas atoms, HSE06's gap was 2 to 4.6 eV narrower than our G₀W₀'s and 3.8 narrower than one measured band gap, though 0.3 above one edge of absorption."}, "notes": ["Coordinates of k are in the reciprocal axes of the conventional cell."], "structure": {"cell": {"a": 5.477, "b": 8.387, "c": 8.803, "alpha": 97.1, "beta": 92.7, "gamma": 95.62}, "sites": [["C", "2i", 0.061, 0.4508, 0.0549], ["C", "2i", 0.0816, 0.8194, 0.0842], ["C", "2i", 0.2833, 0.3816, 0.6273], ["C", "2i", 0.3096, 0.2261, 0.0668], ["C", "2i", 0.2978, 0.9122, 0.6498], ["C", "2i", 0.3789, 0.447, 0.4859], ["C", "2i", 0.379, 0.9468, 0.4946], ["H", "2i", 0.0621, 0.5833, 0.8578], ["H", "2i", 0.0141, 0.9219, 0.1511], ["H", "2i", 0.029, 0.7603, 0.5392], ["H", "2i", 0.1704, 0.8562, -0.0161], ["H", "2i", 0.2297, 0.3334, 0.8745], ["H", "2i", 0.2087, 0.7664, 0.1569], ["H", "2i", 0.2284, 0.516, 0.1128], ["H", "2i", 0.2171, 0.1911, 0.166], ["H", "2i", 0.2327, 1.0039, 0.4397], ["H", "2i", 0.236, 0.5125, 0.4382], ["H", "2i", 0.368, 0.1216, -0.0016], ["H", "2i", 0.3881, 0.833, 0.4208], ["H", "2i", 0.3944, 0.3441, 0.3987], ["H", "2i", 0.4651, 0.3157, 0.1041], ["O", "2i", 0.0796, 0.2931, 0.6124], ["O", "2i", 0.1043, 0.8049, 0.6504], ["O", "2i", 0.4048, 0.4164, 0.7539], ["O", "2i", 0.4019, 0.9787, 0.7699], ["N", "2i", 0.1332, 0.2996, 0.9699]], "relaxed_in": "r²SCAN+rVV10", "starting_structure": "a measured one from the Crystallography Open Database"}, "values": {"band_gap_eV": 6.54, "gap_type": "indirect", "valence_top_at": "zone-boundary point k = (0.5, −0.5, 0.5)", "conduction_bottom_at": "zone-boundary point k = (0, 0.5, 0)", "least_direct_gap_eV": 6.59, "least_direct_gap_at": "zone-boundary point k = (0, 0.5, 0)", "band_gap_with_spin_orbit_eV": 6.54}, "ground_state": {"method": "r²SCAN+rVV10", "program": "dft", "energy_above_hull_meV_per_atom": 112, "band_gap_eV": 5.17, "magnetic_order": "none"}, "notes_on_the_results": {"notes": ["Spin–orbit coupling doesn't change the gap in r²SCAN on this structure, and so is taken not to change HSE06's.", "The remaining notes are on the crystal's structure and ground state.", "Its volume ends 7% smaller than in the measured structure from which it began. The calculation leaves out thermal and zero-point expansion."]}, "run_times": {"this_property": ["HSE06 single point with band energies (52 atoms, 18 k-points, bands at 7 k-points): 21 s on 16 vCPUs (AMD EPYC).", "r²SCAN single point, 2 runs (52 atoms): 8 s (24 k-points) and 13 s (112 k-points) on 16 vCPUs (AMD EPYC).", "r²SCAN single point with band energies, 2 runs (52 atoms, 24 k-points): 10 s (bands at 44 k-points) and 30 s (bands at 105 k-points) on 16 vCPUs.", "r²SCAN+SOC single point with band energies (52 atoms, 24 k-points, with a search for the band edges over many further k-points): 19 s on 16 vCPUs (AMD EPYC).", "Together these used 27 vCPU-minutes.", "Of these, the runs added for a study of the band edges with spin–orbit coupling (methods run: r²SCAN, r²SCAN+SOC) used 21 vCPU-minutes.", "A calculation may also rest on runs that weren't added for it."]}}